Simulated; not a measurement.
{"formula": "Nb2FeAl3", "space_group": "P6_3/mmc", "property": "Bader charges", "method": {"name": "r²SCAN, with Bader's analysis of the density", "program": "our DFT code", "known_error": "In our tests on over 100 crystals, our DFT code's and VASP's mean charges of an element differed by 0.01 e in the median, and by about 0.3 e at most, in perchlorates, where our DFT code's match a calculation with all the electrons."}, "notes": ["A Bader charge is not an oxidation state: in a salt it's usually smaller, and in an alloy it also counts how the atoms share the space.", "Our own script averages the atoms' charges, and gives any maximum of the density on a bond between two like atoms of a non-metal or metalloid to those atoms.", "Electrons between the atoms, as in an electride, count as an atom's unless the density has a maximum there.", "The remaining notes are on the crystal's structure and ground state.", "r²SCAN can give a metal moments that are too large, or that the real one lacks, and can choose the wrong order."], "structure": {"cell": {"a": 5.098, "c": 8.051}, "sites": [["Nb", "4f", "1/3", "2/3", 0.0665], ["Fe", "2a", 0, 0, 0], ["Al", "6h", 0.8325, 0.665, 0.25]], "relaxed_in": "r²SCAN", "starting_structure": "a calculated one from the Alexandria database"}, "values": {"mean_charges_e": {"Nb": 0.5, "Fe": -2.36, "Al": 0.45}, "mean_basin_volumes_Å3": {"Nb": 17.1, "Fe": 21.3, "Al": 11.7}}, "ground_state": {"method": "r²SCAN", "program": "our DFT code", "energy_above_hull_meV_per_atom": 0, "magnetic_order": "antiferromagnetic"}, "run_times": {"this_property": ["Our DFT code, r²SCAN single point with Bader charges (12 atoms, 600 k-points, spin-polarised): 34 s on 16 vCPUs (AMD EPYC)."]}}